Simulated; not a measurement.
{"formula": "Rb2Mo3O10", "space_group": "C2/c", "property": "relaxed structure and formation energy", "method": {"name": "r²SCAN", "program": "dft", "known_error": "On oxides and halides in our tests, it missed measured formation enthalpies by 0.07 eV per atom and volumes by 1% on average. Its competing phases and elements may have used any of our builds. Put on one zero, their energies agreed within 0.13 meV per atom in nine of ten, but about one magnetic run in fifty ended in another state."}, "notes": ["A learned potential took the relaxation's first steps, and DFT finished it. No distortion of lower symmetry was looked for, except any that an order of spins or orbitals brings, so the crystal may be unstable against one.", "The hull is built from a list of measured and predicted phases of these elements, in the same method. Most of those were relaxed by a learned potential and then loosely by DFT, which in a few left the potential's cell as it was.", "In our tests the cohesive energies of 22 transition metals missed by 0.4 eV per atom on average, and a compound carries its elements' errors in proportion.", "A label such as Mo1 counts that element's sites, in the structure's order.", "The formation energy is relative to bcc Rb, bcc Mo and O₂ molecules.", "Our list of phases has no other structure of this formula, so none was compared.", "In a wide-gap oxide of Ti, V, Nb, Ta, Mo or W, the gap in r²SCAN is typically 0 to 15% below the measured edge of absorption, by our tests."], "values": {"formation_energy_eV_per_atom": -2.211, "energy_above_hull_meV_per_atom": 0, "cohesive_energy_eV_per_atom": 5.33, "band_gap_eV": 3.8, "gap_is_direct": false, "least_direct_gap_eV": 3.85, "density_g_per_cm3": 3.88, "volume_Å3_per_atom": 17.65, "magnetic_order": "none", "dimensions_of_bonding": 3, "is_polar": false, "nearest_neighbours_Å": {"Mo–O": 1.71, "Rb–O": 2.9}, "neighbours": {"Rb": "10 O at 2.90 to 3.55 Å [2 more O at 4.06 to 4.09 Å]", "Mo1": "6 O (2 at 1.71, 2 at 1.95 and 2 at 2.23 Å, the nearest two 103° apart) [MoO₆ octahedron, uneven bonds, angles 70 to 104°]", "Mo2": "5 O at 1.71 to 2.07 Å", "O1": "3 Mo (1 at 1.93, 1 at 2.07 and 1 at 2.23 Å)", "O2": "1 Mo at 1.71 Å and 3 Rb (1 at 2.93, 1 at 3.25 and 1 at 3.55 Å)", "O3": "2 Mo at 1.92 and 1.95 Å (116° apart) and 2 Rb at 3.09 and 3.21 Å", "O4": "1 Mo at 1.71 Å and 2 Rb at 2.90 and 3.43 Å", "O5": "1 Mo at 1.73 Å and 3 Rb (2 at 2.97 and 1 at 3.01 Å)"}, "shortest_distances_of_other_pairs_Å": {"Mo–Mo": 3.25, "Rb–Mo": 3.72}, "lowest_mixture_of_other_formulas": [{"formula": "Rb4Mo5O17", "space_group": "P-1", "share_of_atoms": 0.578, "formation_energy_eV_per_atom": -2.223, "structure_is_by_analogy": true}, {"formula": "Rb2Mo4O13", "space_group": "P-1", "share_of_atoms": 0.422, "formation_energy_eV_per_atom": -2.181, "structure_is_from": "the Materials Project"}], "energy_above_that_mixture_meV_per_atom": -6}, "structure": {"cell": {"a": 14.16, "b": 8.179, "c": 9.232, "beta": 97.91}, "sites": [["Rb", "8f", 0.1815, 0.0851, 0.1592], ["Mo", "4e", 0, 0.7874, 0.25], ["Mo", "8f", 0.1079, 0.4283, 0.5227], ["O", "8f", 0.0248, 0.4205, 0.9068], ["O", "8f", 0.0517, 0.0823, 0.883], ["O", "8f", 0.1193, 0.2754, 0.6814], ["O", "8f", 0.142, 0.3103, 0.3859], ["O", "8f", 0.2002, 0.4395, 0.0817]], "relaxed_in": "r²SCAN", "before_relaxation": {"source": "a calculated one from the Materials Project", "space_group": "C2/c", "cell": {"a": 14.167, "b": 8.153, "c": 9.187, "beta": 98.06}, "sites": [["Rb", "8f", 0.1818, 0.086, 0.1589], ["Mo", "4e", 0, 0.7899, 0.25], ["Mo", "8f", 0.1078, 0.4272, 0.5218], ["O", "8f", 0.025, 0.4183, 0.9076], ["O", "8f", 0.0517, 0.0794, 0.8832], ["O", "8f", 0.1194, 0.2727, 0.6806], ["O", "8f", 0.1406, 0.3103, 0.3829], ["O", "8f", 0.2009, 0.4421, 0.0809]]}}, "notes_on_the_results": {"notes": ["Through its 6 O, Mo1 shares edges with 2 Mo, and corners with 2 Mo (Mo–O–Mo 152°). Through its 5 O, Mo2 shares edges with 2 Mo, and a corner with 1 Mo (Mo–O–Mo 152°). That count leaves out Rb.", "The relaxed crystal is itself among the listed phases, one from the Materials Project, and the Materials Project or the COD lists a sample in its space group.", "No moments survive from a start with parallel spins.", "The band gap is indirect, from the zone-boundary point k = (1, 0, 0) to a point near k = (0.6, 0.12, −0.4). The least direct gap lies at the zone-boundary point k = (1, 0, 0). Here k is in the reciprocal axes of the conventional cell."]}, "run_times": {"relaxation_and_ground_state": ["The learned potential PET-MAD, first guess at the structure, which DFT may not use (30 atoms): 12 s on 4 vCPUs (Intel Xeon).", "r²SCAN single point, 2 runs (30 atoms): 17 s (18 k-points, spin-polarised) and 35 s (72 k-points) on 4 vCPUs.", "r²SCAN relaxation (30 atoms, 18 k-points, 6 steps): 24 s on 4 vCPUs (Intel Xeon 6975P-C).", "r²SCAN single point with band energies (30 atoms, 18 k-points, bands at 60 k-points): 3 s on one H100 GPU.", "r²SCAN single point with band energies (30 atoms, 18 k-points, bands at 32 k-points): 23 s on 4 vCPUs (AMD EPYC 9R45).", "Together these used 7.4 vCPU-minutes and 3 s of an H100."]}}